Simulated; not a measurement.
{"formula": "LaNi6Ge4", "space_group": "P-6m2", "property": "relaxed structure and formation energy", "method": {"name": "r²SCAN", "program": "dft", "known_error": "On alloys and other crystals with few anions or none in our tests, it missed measured formation enthalpies by 0.05 eV per atom and volumes by 1.5% on average. Its competing phases and elements may have used any of our builds. Put on one zero, their energies agreed within 0.13 meV per atom in nine of ten, but about one magnetic run in fifty ended in another state."}, "notes": ["A learned potential took the relaxation's first steps, and DFT finished it. No distortion of lower symmetry was looked for, except any that an order of spins or orbitals brings, so the crystal may be unstable against one.", "The hull is built from a list of measured and predicted phases of these elements, in the same method. Most of those were relaxed by a learned potential and then loosely by DFT, which in a few left the potential's cell as it was.", "In our tests the cohesive energies of 22 transition metals missed by 0.4 eV per atom on average, and a compound carries its elements' errors in proportion.", "The states at the Fermi level are averaged over about 0.1 eV.", "A label such as Ni1 counts that element's sites, in the structure's order.", "The formation energy is relative to double hcp La, ferromagnetic fcc Ni and diamond Ge.", "Our list of phases has no other structure of this formula, so none was compared."], "values": {"formation_energy_eV_per_atom": -0.43, "energy_above_hull_meV_per_atom": 42, "cohesive_energy_eV_per_atom": 4.74, "band_gap_eV": 0.0, "states_at_fermi_level_per_eV_per_atom": 0.59, "unenhanced_sommerfeld_coefficient_mJ_per_K2_per_mol_of_atoms": 1.39, "density_g_per_cm3": 8.44, "volume_Å3_per_atom": 13.99, "magnetic_order": "none", "dimensions_of_bonding": 3, "is_polar": false, "nearest_neighbours_Å": {"Ni–Ge": 2.38, "La–Ge": 3.01}, "neighbours": {"La": "6 Ge at 3.01 Å, 12 Ni (6 at 3.11 and 6 at 3.42 Å) and 2 La at 3.86 Å", "Ni1": "5 Ge (1 at 2.40 and 4 at 2.48 Å), 6 Ni (2 at 2.63 and 4 at 2.85 Å) and 2 La at 3.42 Å", "Ni2": "4 Ge (2 at 2.38 and 2 at 2.43 Å), 6 Ni (2 at 2.55 and 4 at 2.85 Å) and 2 La at 3.11 Å", "Ge1": "9 Ni (3 at 2.40 and 6 at 2.43 Å)", "Ge2": "6 Ni (2 at 2.38 and 4 at 2.48 Å), 2 Ge at 2.78 Å and 2 La at 3.01 Å"}, "lowest_mixture_of_other_formulas": [{"formula": "LaNi5Ge3", "space_group": "Cmcm", "share_of_atoms": 0.818, "formation_energy_eV_per_atom": -0.518, "structure_is_from": "Alexandria"}, {"formula": "NiGe", "space_group": "Pnma", "share_of_atoms": 0.182, "formation_energy_eV_per_atom": -0.263, "structure_is_from": "the Materials Project"}], "energy_above_that_mixture_meV_per_atom": 42}, "structure": {"cell": {"a": 6.785, "c": 3.859}, "sites": [["La", "1a", 0, 0, 0], ["Ni", "3j", 0.5377, 0.4623, 0], ["Ni", "3k", 0.2081, 0.7919, 0.5], ["Ge", "1c", "1/3", "2/3", 0], ["Ge", "3k", 0.8031, 0.1969, 0.5]], "relaxed_in": "r²SCAN", "before_relaxation": {"source": "a calculated one from the Alexandria database", "space_group": "P-6m2", "cell": {"a": 6.853, "c": 3.884}, "sites": [["La", "1a", 0, 0, 0], ["Ni", "3j", 0.5375, 0.4625, 0], ["Ni", "3k", 0.2074, 0.7926, 0.5], ["Ge", "1c", "1/3", "2/3", 0], ["Ge", "3k", 0.8037, 0.1963, 0.5]]}}, "notes_on_the_results": {"notes": ["The relaxed crystal is itself among the listed phases, one from Alexandria.", "No lower state came from starting with parallel or opposed spins."]}, "run_times": {"relaxation_and_ground_state": ["The learned potential PET-OMat, first guess at the structure, which DFT may not use (11 atoms): 12 s on 4 vCPUs (AMD EPYC).", "r²SCAN single point, 14 runs: from 15 s (11 atoms, 96 k-points, spin-polarised) to 71 s (22 atoms, 135 k-points, spin-polarised, light settings) on 4 vCPUs, summing to 7.2 min.", "r²SCAN relaxation (11 atoms, 360 k-points, 5 steps): 45 s on 4 vCPUs (Intel Xeon Platinum 8175M).", "r²SCAN single point with band energies (11 atoms, 360 k-points, bands at 144 k-points): 42 s on 4 vCPUs (Intel Xeon 6975P-C).", "Together these used 36 vCPU-minutes."]}}